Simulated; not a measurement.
{"formula": "MgS", "space_group": "Fm-3m", "property": "point defect", "of": {"defect": "Cu on Mg's site"}, "method": {"name": "HSE06 supercell at one k-point, with the atoms held where r²SCAN left them after a search in PBEsol, and corrected for its size", "program": "VASP 6.6.1, with our DFT code for the band gap and the permittivities, and pydefect 0.10.1 for the correction", "known_error": "Only two deep acceptors' levels were checked, which were 0.06 and 0.13 eV deeper than measured."}, "notes": ["Where Cu has a partly filled d or f shell, its levels are less sure, since its structures and spins are r²SCAN's, and a hybrid too can misplace such a shell.", "Only the nearest neighbours are listed, so longer bonds may be left out.", "The remaining notes are on the crystal's structure and ground state.", "The gap in r²SCAN is typically 20 to 30% too narrow, by our tests."], "caution": "Some of these results are doubtful; see the notes after them.", "values": {"host_band_gap_eV": 3.81, "stable_charges": [1, 0, -1], "transition_levels": [{"charges": "+1/0", "above_valence_band_eV": 0.27, "below_conduction_band_eV": 3.54}, {"charges": "0/-1", "above_valence_band_eV": 1.41, "below_conduction_band_eV": 2.39}]}, "structure": {"cell": {"a": 5.204}, "sites": [["Mg", "4a", 0, 0, 0], ["S", "4b", 0.5, 0.5, 0.5]], "relaxed_in": "r²SCAN", "starting_structure": "a measured one from the Crystallography Open Database"}, "ground_state": {"method": "r²SCAN", "program": "our DFT code", "energy_above_hull_meV_per_atom": 0, "magnetic_order": "none"}, "notes_on_the_results": {"notes": ["Charges from +1 to −3 were calculated, in a supercell of 54 atoms whose images lie 11.0 Å apart. There, at one mean-value k-point, away from Γ, VASP relaxed 14 defect structures with PBEsol, and then, with r²SCAN, the best at each charge that the defect held. A relaxation stops, often at its first step in the second functional, once it is predicted to gain under 4 meV more in the first or 8 meV in the second, and that gain is counted. One that runs out of steps may have up to 50 meV left. The size correction (after Kumagai and Oba) uses a static permittivity of 14.5.", "VASP then ran HSE06 on three of the defect's structures and on the perfect cell, with the atoms held. Those are the states that were stable in r²SCAN or might become so, and the hybrid hasn't tested any other charge. The valence-band top is the perfect cell's highest level, moved by r²SCAN's step from its k-point to the true top, and the gap of 3.8 eV is HSE06's by our DFT code.", "As the Fermi level rises through the gap, the defect's charge goes from +1 to 0, then −1. (+1/0) lies 0.27 eV above the valence-band top and 3.54 eV below the conduction-band bottom. (0/−1) lies 1.41 eV above the valence-band top and 2.39 eV below the conduction-band bottom.", "Counting from the valence-band top, the study from r²SCAN's energies, in the same gap, has (+1/0) at 0.60 eV; (0/−1) at 1.61 eV.", "At a charge of −1, it has 6 S at 2.59 to 2.68 Å, where Mg had 6 S at 2.60 Å. At a charge of 0, with one unpaired electron and 61% of the atoms' spin on one Cu, it has 6 S at 2.46 to 2.75 Å, where Mg had 6 S at 2.60 Å. At a charge of +1, it has 6 S at 2.34 to 2.81 Å, where Mg had 6 S at 2.60 Å.", "HSE06 often makes so wide a gap too narrow, by a few tenths of an eV or, in the widest, by over 2 eV, so levels may lie further from one edge or both than is given, and one just inside the true gap may be missed.", "The remaining notes are on the crystal's structure and ground state.", "Learned potentials relaxed some other structures of this formula and put them higher, and DFT didn't calculate them, so one may still be lower."]}, "run_times": {"this_property": ["Our DFT code, r²SCAN single point (2 atoms, 6×6×6 k-mesh): 3 s on 4 vCPUs (Intel Xeon).", "Our DFT code, HSE06 single point with band energies (2 atoms, 5×5×5 k-mesh, bands at 3 k-points): 2 s on 16 vCPUs (AMD EPYC 9R45).", "Our DFT code, r²SCAN single point with band energies (2 atoms, 8×8×8 k-mesh, bands at 4 k-points): 6 s on 4 vCPUs (Intel Xeon).", "Our DFT code, r²SCAN DFPT Γ-point phonons, permittivity and Born charges with their ground state (2 atoms, 6×6×6 k-mesh, 6×6×6 k-mesh for the density and further k-points of its own for the field's response): 13 s on 4 vCPUs (Intel Xeon).", "pydefect, finite-size charge corrections, 15 runs: 1 to 3 s each on 4 vCPUs (AMD EPYC), summing to 29 s.", "Its runs, timed or not, include those on the perfect crystal, and the semilocal search for the defect's structures."]}}